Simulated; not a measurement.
{"formula": "Pd13Au3", "space_group": "Amm2", "property": "Bader charges", "method": {"name": "r²SCAN, with Bader's analysis of the density", "program": "our DFT code", "known_error": "In our tests on over 100 crystals, our DFT code's and VASP's mean charges of an element differed by 0.01 e in the median, and by about 0.3 e at most, in perchlorates, where our DFT code's match a calculation with all the electrons."}, "notes": ["A Bader charge is not an oxidation state: in a salt it's usually smaller, and in an alloy it also counts how the atoms share the space.", "Our own script averages the atoms' charges, and gives any maximum of the density on a bond between two like atoms of a non-metal or metalloid to those atoms.", "Electrons between the atoms, as in an electride, count as an atom's unless the density has a maximum there.", "The values leave out spin–orbit coupling."], "caution": "The crystal's structure or ground state is in some doubt; see the notes after the results.", "structure": {"cell": {"a": 7.897, "b": 7.901, "c": 7.912}, "sites": [["Pd", "2a", 0, 0, 0], ["Pd", "2a", 0, 0, 0.4953], ["Pd", "2b", 0.5, 0, 0.0006], ["Pd", "4c", 0.2485, 0, 0.2468], ["Pd", "4d", 0, 0.2466, 0.2481], ["Pd", "4e", 0.5, 0.2479, 0.2471], ["Pd", "8f", 0.2478, 0.2488, 0.998], ["Au", "2b", 0.5, 0, 0.4948], ["Au", "4c", 0.248, 0, 0.7492]], "relaxed_in": "r²SCAN", "starting_structure": "a calculated one from the Alexandria database"}, "values": {"mean_charges_e": {"Pd": 0.03, "Au": -0.13}, "mean_basin_volumes_Å3": {"Pd": 15.1, "Au": 17.0}}, "ground_state": {"method": "r²SCAN", "program": "our DFT code", "energy_above_hull_meV_per_atom": 11, "magnetic_order": "ferromagnetic"}, "notes_on_the_results": {"notes": ["The remaining notes are on the crystal's structure and ground state.", "DFT often gives a metal weak moments that the real one lacks, so this one's may not be real."]}, "run_times": {"this_property": ["Our DFT code, r²SCAN single point with Bader charges (16 atoms, 392 k-points, spin-polarised): 2.1 min on 16 vCPUs (Intel Xeon)."]}}